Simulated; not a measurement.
{"formula": "La4FeRu3As4O4", "space_group": "P-4m2", "property": "Mössbauer parameters", "of": {"nucleus": "99Ru"}, "method": {"name": "r²SCAN", "program": "dft", "known_error": "In our tests its isomer shifts missed 11 measured ones by 0.06 mm/s on average, of a range of 1.9."}, "notes": ["The parameters are for atoms at rest. Velocities are for the γ ray of 89.4 keV. The coupling is eQVzz, for the excited level's tabulated quadrupole moment Q of +231 mb (Stone, IAEA, INDC(NDS)-0833, 2021). A site's number counts its element's sites in the structure's order.", "The hyperfine field rests on the calculated magnetic order, leaves out its orbital and dipolar parts, which can be as large, and isn't given as a value. In our tests on two oxides, with parallel spins, it was 0.9 and 2.9 times the measured one.", "The isomer shift is against Ru metal, from the density at the nucleus by a straight line that is fitted to the measured shifts of 11 sites. Four of those are complex ions, which we calculated in salts of our own choice. We haven't compared this nucleus's calculated couplings with measured ones.", "The gradients are those of the magnetic state, whose order, uneven filling of the orbitals or slight distortion can give a site a gradient or an asymmetry that the structure's symmetry forbids.", "The remaining notes are on the crystal's structure and ground state.", "r²SCAN can give a metal moments that are too large, or that the real one lacks, and can choose the wrong order."], "values": {"sites": {"Ru1": {"isomer_shift_mm_per_s": -0.46, "quadrupole_coupling_mm_per_s": 0.16, "Vzz_1e21_V_per_m2": 2.07, "asymmetry": 0, "Vzz_axis": "along c", "contact_hyperfine_field_T": null}, "Ru2": {"isomer_shift_mm_per_s": -0.49, "quadrupole_coupling_mm_per_s": 0.38, "Vzz_1e21_V_per_m2": 4.93, "asymmetry": 0, "Vzz_axis": "along c", "contact_hyperfine_field_T": null}, "Ru3": {"isomer_shift_mm_per_s": -0.49, "quadrupole_coupling_mm_per_s": 0.38, "Vzz_1e21_V_per_m2": 4.89, "asymmetry": 0, "Vzz_axis": "along c", "contact_hyperfine_field_T": null}}, "mean_isomer_shift_mm_per_s": -0.48}, "structure": {"cell": {"a": 4.103, "c": 17.284}, "sites": [["La", "2g", 0, 0.5, 0.182], ["La", "2g", 0, 0.5, 0.6782], ["Fe", "1a", 0, 0, 0], ["Ru", "1b", 0.5, 0.5, 0], ["Ru", "1c", 0.5, 0.5, 0.5], ["Ru", "1d", 0, 0, 0.5], ["As", "2g", 0, 0.5, 0.4258], ["As", "2g", 0, 0.5, 0.9247], ["O", "2e", 0, 0, 0.2514], ["O", "2f", 0.5, 0.5, 0.2506]], "relaxed_in": "r²SCAN", "starting_structure": "a calculated one from the Alexandria database"}, "ground_state": {"method": "r²SCAN", "program": "dft", "energy_above_hull_meV_per_atom": 20, "magnetic_order": "antiferromagnetic"}, "notes_on_the_results": {"notes": ["At Ru1 the calculation gives a contact hyperfine field of zero.", "At Ru2 the calculation gives a contact hyperfine field of zero.", "At Ru3 the calculation gives a contact hyperfine field of zero.", "By Löwdin's projections, Ru1's d orbitals hold 7.51 electrons, and dxy + dx²−y² − (dxz + dyz)/2 − dz² is −0.17, with z along the axis of Vzz; Ru2's d orbitals hold 7.51 electrons, and dxy + dx²−y² − (dxz + dyz)/2 − dz² is −0.23, with z along the axis of Vzz; Ru3's d orbitals hold 7.51 electrons, and dxy + dx²−y² − (dxz + dyz)/2 − dz² is −0.23, with z along the axis of Vzz. These counts move charge from anions to cations, so they compare only between sites with like neighbours, and to about 0.03 electron. A positive imbalance makes Vzz more positive, but uneven p orbitals, which aren't counted, often outweigh it."]}, "run_times": {"this_property": ["r²SCAN single point with electric field gradients, with its SCF unconverged (32 atoms, 243 k-points, spin-polarised): 7.8 min on 16 vCPUs (AMD EPYC).", "r²SCAN single point with electric field gradients, 2 runs (32 atoms, spin-polarised): 3.0 min (100 k-points) and 3.4 min (243 k-points) on 16 vCPUs.", "r²SCAN single point (32 atoms, 144 k-points, spin-polarised): 6.1 min on 16 vCPUs (Intel Xeon).", "Together these used 5.4 vCPU-hours."]}}